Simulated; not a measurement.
{"formula": "CaCuAl", "space_group": "Pnma", "property": "relaxed structure and formation energy", "method": {"name": "r²SCAN", "program": "dft", "known_error": "On alloys and other crystals with few anions or none in our tests, it missed measured formation enthalpies by 0.05 eV per atom and volumes by 1.5% on average. Its competing phases and elements may have used any of our builds. Put on one zero, their energies agreed within 0.13 meV per atom in nine of ten, but about one magnetic run in fifty ended in another state."}, "notes": ["A learned potential took the relaxation's first steps, and DFT finished it. No distortion of lower symmetry was looked for, except any that an order of spins or orbitals brings, so the crystal may be unstable against one.", "The hull is built from a list of measured and predicted phases of these elements, in the same method. Most of those were relaxed by a learned potential and then loosely by DFT, which in a few left the potential's cell as it was.", "In our tests the cohesive energies of 22 transition metals missed by 0.4 eV per atom on average, and a compound carries its elements' errors in proportion.", "The states at the Fermi level are averaged over about 0.1 eV.", "The formation energy is relative to fcc Ca, fcc Cu and fcc Al.", "Our list of phases has no other structure of this formula, so none was compared."], "structure": {"cell": {"a": 7.024, "b": 4.332, "c": 7.774}, "sites": [["Ca", "4c", 0.0286, 0.25, 0.1732], ["Cu", "4c", 0.2888, 0.25, 0.8704], ["Al", "4c", 0.1361, 0.25, 0.5566]], "relaxed_in": "r²SCAN", "before_relaxation": {"source": "a calculated one from the Alexandria database", "space_group": "Pnma", "cell": {"a": 7.082, "b": 4.32, "c": 7.892}, "sites": [["Ca", "4c", 0.0267, 0.25, 0.1743], ["Cu", "4c", 0.2892, 0.25, 0.871], ["Al", "4c", 0.1379, 0.25, 0.557]]}}, "values": {"formation_energy_eV_per_atom": -0.289, "energy_above_hull_meV_per_atom": 5, "cohesive_energy_eV_per_atom": 3.48, "band_gap_eV": 0.0, "states_at_fermi_level_per_eV_per_atom": 0.3, "unenhanced_sommerfeld_coefficient_mJ_per_K2_per_mol_of_atoms": 0.71, "density_g_per_cm3": 3.67, "volume_Å3_per_atom": 19.71, "magnetic_order": "none", "dimensions_of_bonding": 3, "is_polar": false, "nearest_neighbours_Å": {"Cu–Al": 2.5, "Ca–Cu": 2.95}, "neighbours": {"Ca": "5 Cu (2 at 2.95, 1 at 2.98 and 2 at 3.13 Å), 6 Al at 3.07 to 3.33 Å and 2 Ca at 3.48 Å", "Cu": "4 Al (1 at 2.50 and 3 at 2.66 Å) and 5 Ca (2 at 2.95, 1 at 2.98 and 2 at 3.13 Å)", "Al": "4 Cu (1 at 2.50 and 3 at 2.66 Å), 2 Al at 3.02 Å and 6 Ca at 3.07 to 3.33 Å [distorted cuboctahedron]"}, "shortest_distances_of_other_pairs_Å": {"Cu–Cu": 3.98}, "lowest_mixture_of_other_formulas": [{"formula": "Ca3Cu4Al2", "space_group": "C2/m", "share_of_atoms": 0.533, "formation_energy_eV_per_atom": -0.261, "structure_is_from": "Alexandria"}, {"formula": "CaCuAl2", "space_group": "Cmcm", "share_of_atoms": 0.385, "formation_energy_eV_per_atom": -0.362, "structure_is_by_analogy": true}, {"formula": "Ca8Al3", "space_group": "P-1", "share_of_atoms": 0.082, "formation_energy_eV_per_atom": -0.185, "structure_is_from": "the Materials Project"}], "energy_above_that_mixture_meV_per_atom": 5}, "notes_on_the_results": {"notes": ["The relaxed crystal is itself among the listed phases, one built by analogy with a form of CaAuAl.", "No lower state came from starting with parallel spins."]}, "run_times": {"relaxation_and_ground_state": ["The learned potential PET-MAD, first guess at the structure, which DFT may not use (12 atoms): 10 s on 4 vCPUs (Intel Xeon).", "r²SCAN single point, 4 runs (12 atoms): from 14 s (54 k-points, spin-polarised) to 23 s (144 k-points, spin-polarised, light settings) on 4 vCPUs (AMD EPYC), summing to 73 s.", "r²SCAN single point (12 atoms, 400 k-points): 6 s on 16 vCPUs (AMD EPYC).", "r²SCAN relaxation (12 atoms, 168 k-points, 5 steps): 11 s on 16 vCPUs (AMD EPYC).", "r²SCAN single point with band energies (12 atoms, 180 k-points, bands at 184 k-points): 11 s on 16 vCPUs (AMD EPYC).", "Together these used 13 vCPU-minutes."]}}